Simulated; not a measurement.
{"material": "SnS₂ on WSe₂", "family": "stacked monolayers of unlike semiconductors", "design": {"first": "WSe2", "second": "SnS2"}, "what": "The band offsets of one monolayer on another. The barrier for an electron is the second sheet's conduction edge less the first's, and for a hole the first's valence edge less the second's. Where a sheet's two faces are of different elements, the one named last faces the other sheet. A polar sheet's free structure may be given either way up. No sheet's stability was tested. Structures are Cartesian, in Å.", "method": "Each free sheet is relaxed in r²SCAN+rVV10 within its structure type, after a rough relaxation in PBEsol. Its band edges against the vacuum are HSE06's, with r²SCAN's shift by spin–orbit coupling. A slightly strained common cell, relaxed in r²SCAN+rVV10, adds the dipole that joining makes. It stands for a twisted or incommensurate stack, on which the spacing and binding depend. The sheets' mixing of states and screening of each other are left out, as are excitons, and an alloy is one ordered cell. All is in VASP, without spin polarisation.", "check_against_measurements": {"summary": "No barrier for electrons was scored against a measurement in this family. Five between dichalcogenides of Mo, W or Pt were missed by 0.07 eV on average (Baranowski 2017, Li 2021, Catanzaro 2023, Zhao 2024, Zhang 2025). The one that was found for another sheet, from MoS₂ into BN, is converted from two measurements for holes that disagree (Xing 2020, Huberich 2026), and the calculation is 1.3 eV under their mean. The barrier for holes failed its check, mostly through doubtful measurements that it missed by up to 2.8 eV, as from WSe₂ into SnS₂ (Zribi 2019). It was 0.4 to 0.5 eV too small into BN from three dichalcogenides (Ulstrup 2019, Sushko 2020, Magorrian 2022), and 0.4 too large from MoSe₂ into PbI₂ (Xiao 2020). From WS₂ into GaS it is 0.97 eV, against 0.58 for stoichiometric GaS and 0.92 for a sulphur-poor film (Lu 2021). The least change below is a guess from those misses. No binding energy was checked.", "properties": {"barrier for electrons": {"bar": "unchecked", "least_change_taken_as_resolved": "0.6 eV"}}, "failed": {"barrier for holes": "an error in a change of 1.12 eV, against a bar of 0.35 and 1.07 for predicting no change, mostly through three doubtful measurements among nine"}}, "first": {"name": "WSe2", "formula": "WSe2", "structure_type": "trigonal prisms, like MoS₂", "edges_against_the_facing_vacuum_eV": {"r2SCAN": {"valence": -5.308, "conduction": -3.622}, "HSE06": {"valence": -5.493, "conduction": -3.472}, "HSE06_with_spin_orbit_shift": {"valence": -5.248, "conduction": -3.527}}, "edges_in_this_cell's_zone": ["K", "K"], "gap_eV": 1.72, "least_direct_gap_eV": 1.72, "vacuum_rise_from_far_to_facing_side_eV": -0.0, "before_relaxing": {"symbols": ["Se", "W", "Se"], "cell": [[3.3667, 0.0, 0.0], [-1.68335, 2.915648, 0.0], [0.0, 0.0, 17.362545]], "positions": [[-0.0, 1.943765, 7.0], [0.0, 0.0, 8.681272], [-0.0, 1.943765, 10.362545]]}, "relaxed": {"symbols": ["Se", "W", "Se"], "cell": [[3.304491, 0.0, 0.0], [-1.652245, 2.861773, 0.0], [0.0, 0.0, 17.333978]], "positions": [[-0.0, 1.907849, 7.0], [-0.0, 0.0, 8.666989], [-0.0, 1.907849, 10.333978]]}}, "second": {"name": "SnS2", "formula": "SnS2", "structure_type": "octahedra, like CdI₂", "edges_against_the_facing_vacuum_eV": {"r2SCAN": {"valence": -7.094, "conduction": -5.125}, "HSE06": {"valence": -7.396, "conduction": -4.936}, "HSE06_with_spin_orbit_shift": {"valence": -7.391, "conduction": -4.934}}, "edges_in_this_cell's_zone": ["0.28 Å⁻¹ from Γ", "M"], "gap_eV": 2.457, "least_direct_gap_eV": 2.74, "vacuum_rise_from_far_to_facing_side_eV": 0.0, "before_relaxing": {"symbols": ["S", "Sn", "S"], "cell": [[3.4892, 0.0, 0.0], [-1.7446, 3.021736, 0.0], [0.0, 0.0, 16.753491]], "positions": [[-0.0, 2.014491, 7.0], [0.0, 0.0, 8.376745], [1.7446, 1.007245, 9.753491]]}, "relaxed": {"symbols": ["S", "Sn", "S"], "cell": [[3.656027, 0.0, 0.0], [-1.828014, 3.166213, 0.0], [0.0, 0.0, 16.933342]], "positions": [[-0.0, 2.110808, 7.0], [-0.0, 0.0, 8.466671], [1.828014, 1.055404, 9.933342]]}}, "alignment": "type II, with electrons in SnS₂ and holes in WSe₂, 0.37 eV apart", "barriers_from_first_into_second_eV": {"electron": -1.35, "hole": 2.087}, "stack": {"principal_strains": [[-0.0121, -0.0121], [0.0125, 0.0125]], "spacing_A": 3.446, "rigid_binding_meV_per_A2": 14.89, "rise_of_second_sheet_by_the_dipole_eV": 0.056, "before_relaxing": {"symbols": ["Se", "W", "Se", "Se", "W", "Se", "Se", "W", "Se", "Se", "W", "Se", "Se", "W", "Se", "Se", "W", "Se", "Se", "W", "Se", "Se", "W", "Se", "Se", "W", "Se", "S", "Sn", "S", "S", "Sn", "S", "S", "Sn", "S", "S", "Sn", "S", "S", "Sn", "S", "S", "Sn", "S", "S", "Sn", "S"], "cell": [[9.793944, 0.0, 0.0], [-4.89697, 8.481805, 0.0], [0.0, 0.0, 23.60632]], "positions": [[0.0, 1.884846, 7.0], [0.0, 0.0, 8.666989], [0.0, 1.884846, 10.333978], [-1.632323, 4.712114, 7.0], [-1.632323, 2.827268, 8.666989], [-1.632323, 4.712114, 10.333978], [-3.264647, 7.539383, 7.0], [-3.264647, 5.654537, 8.666989], [-3.264647, 7.539383, 10.333978], [3.264648, 1.884846, 7.0], [3.264648, 0.0, 8.666989], [3.264648, 1.884846, 10.333978], [1.632325, 4.712114, 7.0], [1.632325, 2.827268, 8.666989], [1.632325, 4.712114, 10.333978], [1e-06, 7.539383, 7.0], [1e-06, 5.654537, 8.666989], [1e-06, 7.539383, 10.333978], [6.529296, 1.884846, 7.0], [6.529296, 0.0, 8.666989], [6.529296, 1.884846, 10.333978], [4.896973, 4.712114, 7.0], [4.896973, 2.827268, 8.666989], [4.896973, 4.712114, 10.333978], [3.264649, 7.539383, 7.0], [3.264649, 5.654537, 8.666989], [3.264649, 7.539383, 10.333978], [5.90654, 0.977792, 16.60632], [7.305675, 2.593373, 15.139649], [5.206972, 2.997269, 13.672978], [3.108271, 3.401165, 16.60632], [4.507406, 5.016746, 15.139649], [2.408703, 5.420642, 13.672978], [-2.488268, 8.24791, 16.60632], [3.807837, 1.381686, 15.139649], [1.709135, 1.785583, 13.672978], [0.310001, 5.824537, 16.60632], [1.709136, 7.440119, 15.139649], [-0.389566, 7.844015, 13.672978], [-0.389567, 2.189478, 16.60632], [1.009568, 3.805059, 15.139649], [-1.089134, 4.208955, 13.672978], [3.807839, 7.036224, 16.60632], [0.31, 0.17, 15.139649], [8.005242, 0.573896, 13.672978], [6.606108, 4.612851, 16.60632], [-1.788701, 6.228432, 15.139649], [5.90654, 6.632328, 13.672978]]}, "relaxed": {"symbols": ["Se", "W", "Se", "Se", "W", "Se", "Se", "W", "Se", "Se", "W", "Se", "Se", "W", "Se", "Se", "W", "Se", "Se", "W", "Se", "Se", "W", "Se", "Se", "W", "Se", "S", "Sn", "S", "S", "Sn", "S", "S", "Sn", "S", "S", "Sn", "S", "S", "Sn", "S", "S", "Sn", "S", "S", "Sn", "S"], "cell": [[9.793944, 0.0, 0.0], [-4.89697, 8.481805, 0.0], [0.0, 0.0, 23.721317]], "positions": [[-0.000256, 1.884671, 7.002421], [-0.000229, 0.000389, 8.686813], [-0.001549, 1.885492, 10.370638], [-1.633267, 4.711921, 7.000516], [-1.633049, 2.827348, 8.685844], [-1.635878, 4.715819, 10.36112], [-3.264928, 7.540077, 7.001371], [6.527683, 5.656144, 8.684385], [-3.261644, 7.542864, 10.365543], [3.265038, 1.885313, 7.0021], [3.265857, 0.000917, 8.683733], [3.267668, 1.884516, 10.370144], [1.632586, 4.711203, 7.001194], [1.632104, 2.825807, 8.686259], [1.628588, 4.708674, 10.365176], [0.000523, 7.539593, 7.0], [-0.000462, 5.653399, 8.680318], [0.002934, 7.536845, 10.35836], [6.529236, 1.885066, 7.002215], [6.530933, -0.000102, 8.684765], [6.52975, 1.884775, 10.370422], [4.896499, 4.711981, 7.002288], [4.897537, 2.827727, 8.687127], [4.895959, 4.713484, 10.37129], [3.265045, 7.539008, 7.002164], [3.264031, 5.653518, 8.686241], [3.264666, 7.536354, 10.36956], [5.907798, 0.978001, 16.717799], [7.305525, 2.59224, 15.266635], [5.206086, 2.996911, 13.808207], [3.107544, 3.40107, 16.718495], [4.508028, 5.016929, 15.265939], [2.412973, 5.424639, 13.813877], [-2.48992, 8.248505, 16.719038], [3.807387, 1.3826, 15.266409], [1.708802, 1.785592, 13.809357], [0.310504, 5.824635, 16.719688], [1.709976, 7.440235, 15.267413], [-0.3942, 7.84634, 13.819111], [-0.38922, 2.187821, 16.721317], [1.009137, 3.80408, 15.26715], [-1.083743, 4.205872, 13.817973], [3.808074, 7.037935, 16.718411], [0.308964, 0.170766, 15.266974], [8.004777, 0.575979, 13.808742], [6.60673, 4.612443, 16.719245], [-1.788757, 6.228477, 15.268694], [5.904608, 6.627659, 13.813816]]}}, "run_times": ["r²SCAN+rVV10 relaxation of a free sheet in VASP, on 10×10 k-points (3 atoms): 314 s on 16 vCPUs (Intel Xeon).", "r²SCAN and HSE06 bands of a free sheet in VASP, on 18×18 k-points, 2 runs (3 atoms): 174 to 209 s each on 16 vCPUs (Intel Xeon).", "r²SCAN bands of a free sheet with spin–orbit coupling in VASP, on 36×36 k-points, 2 runs (3 atoms): 240 to 575 s each on 16 vCPUs (AMD EPYC, Intel Xeon).", "r²SCAN+rVV10 relaxation of a free sheet in VASP, on 9×9 k-points (3 atoms): 256 s on 16 vCPUs (AMD EPYC).", "r²SCAN+rVV10 search for the stack's spacing in VASP, on 3×3 k-points (48 atoms): 2,304 s on 16 vCPUs (AMD EPYC).", "r²SCAN+rVV10 relaxation of the stack in VASP, on 3×3 k-points (48 atoms): 1,897 s on 16 vCPUs (AMD EPYC).", "r²SCAN+rVV10 energy and dipole of the stack in VASP, on 3×3 k-points (48 atoms): 1,337 s on 16 vCPUs (AMD EPYC).", "r²SCAN+rVV10 energy and dipole of the stack's lower sheet in VASP, on 3×3 k-points (27 atoms): 566 s on 16 vCPUs (AMD EPYC).", "r²SCAN+rVV10 energy and dipole of the stack's upper sheet in VASP, on 3×3 k-points (21 atoms): 322 s on 16 vCPUs (AMD EPYC)."]}